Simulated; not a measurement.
{"formula": "CaSnO3", "space_group": "Pnma", "property": "relaxed structure and ground state", "method": {"name": "AM05", "program": "VASP 6.6.1", "in_general": "The crystal is relaxed with density functional theory in VASP, a plane-wave PAW code, using AM05, a GGA functional, with spin. DFT starts from a learned potential's guess (PET-MAD or PET-OMat) where that lies near the starting structure, and from the starting structure too where the guess goes far. A few collinear magnetic orders are tried wherever a moment survives, and the relaxation keeps the starting symmetry unless such an order lowers it. All this is at 0 K, for perfectly ordered crystals, without zero-point energy, spin–orbit coupling, a Hubbard U or long-range dispersion forces. VASP gives the energies, forces and stresses, and our own optimiser moves the atoms and the cell, with the stress corrected for the finite cutoff."}, "structure": {"cell": {"a": 5.691, "b": 7.898, "c": 5.512}, "sites": [["Ca", "4c", 0.0548, 0.25, 0.4849], ["Sn", "4a", 0, 0, 0], ["O", "4c", 0.458, 0.25, 0.6075], ["O", "8d", 0.2007, 0.5565, 0.6971]], "relaxed_in": "AM05", "starting_structure": "a measured one from the Crystallography Open Database", "before_relaxation": {"space_group": "Pnma", "cell": {"a": 5.681, "b": 7.906, "c": 5.532}, "sites": [["Ca", "4c", 0.0509, 0.25, 0.4869], ["Sn", "4a", 0, 0, 0], ["O", "4c", 0.4615, 0.25, 0.5994], ["O", "8d", 0.2019, 0.5514, 0.6992]]}}, "values": {"volume_Å3_per_atom": 12.39, "density_g_per_cm3": 5.54, "band_gap_eV": 2.61, "least_direct_gap_eV": 2.74, "magnetic_order": "none"}, "measured": ["Measured at an unlisted temperature: a = 5.681 Å, b = 7.906 Å and c = 5.532 Å (Vegas et al., Acta Crystallographica B, 1986; COD 9015404). The relaxed volume is 0.3% smaller. In the measured cell, the relaxed fractional coordinates put every atom within 0.05 Å of its measured place."], "notes_on_the_results": {"notes": ["Relaxed CaSnO₃: space group Pnma, 20 atoms in the primitive cell, 12.39 Å³ per atom, 5.54 g/cm³", "Neighbours: Ca has 8 O at 2.31 to 2.81 Å [1 more O at 3.31 Å]. Sn has 6 O (4 at 2.07 and 2 at 2.08 Å) [SnO₆ octahedron]. O1 has 2 Sn at 2.08 Å (144° apart) and 2 Ca at 2.31 and 2.39 Å. O2 has 2 Sn at 2.07 Å (146° apart) and 3 Ca (1 at 2.34, 1 at 2.61 and 1 at 2.81 Å). The shortest Ca–Sn distance is 3.21 Å, Ca–Ca 3.85 Å and Sn–Sn 3.95 Å.", "Elemental O couldn't be calculated in AM05, so there is no formation energy.", "Magnetism: no moments survive from a start with parallel spins.", "Band gap (AM05): 2.61 eV, indirect, from the zone-boundary point k = (0.5, 0, 0.5) to Γ. The least direct gap is 2.74 eV, at Γ. Here k is in the reciprocal axes of the conventional cell."]}, "run_times": {"this_calculation": ["VASP, AM05 single point, 2 runs (20 atoms): 54 s (24 k-points, spin-polarised, light settings) and 2.1 min (90 k-points) on 32 vCPUs.", "The learned potential PET-OMat, finite-difference Hessian to precondition DFT's relaxation (20 atoms): 8 s on 4 vCPUs (Intel Xeon).", "VASP, AM05 relaxation (20 atoms, 24 k-points, 3 steps): 2.9 min on 32 vCPUs (AMD EPYC).", "VASP, AM05 single point with band energies (20 atoms, 36 k-points, bands at 79 k-points): 5.0 min on 32 vCPUs (AMD EPYC).", "Together these used 5.8 vCPU-hours."]}}